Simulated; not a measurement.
{"material": "ZrZn₂ on InP(110)", "family": "metallic compounds on III–V and II–VI semiconductors", "design": {"semiconductor": "InP", "face": "(110)", "contact": "ZrZn2"}, "name": "ZrZn₂ on InP(110)", "semiconductor": "InP", "semiconductor_face": "(110)", "contact": "ZrZn2", "contact_structure": "relaxed from COD 1540924", "contact_space_group": "Fd-3m", "spin": "none, so any magnetic order is left out", "terminating_element": null, "segregated_element": null, "method": "Periodic cells of alternating semiconductor and contact, each with two interfaces and its own orientation of the contact, which takes the strain. The learned potential PET-MAD chose each cell's endings and arrangement. Our DFT code then relaxed all but the semiconductor's middle in r²SCAN (PAW, 480 eV). A barrier joins r²SCAN's Fermi level to the bulk's HSE06 band edges through the electrostatic potential in that middle, with spin–orbit coupling in the valence edge. It and the interface energy are means of the cell's two interfaces. The interface energy is against the bulk semiconductor and the strained contact, whose strain energy is the learned potential's, at the chemical potentials given, which are in the middle of any range that is left free, and against the pure element for any added atoms. That with no reservoir has each cell at the potentials that favour it least, of those that the two crystals allow. A relaxation has settled once its forces are under 0.12 eV/Å and the next step promises under 0.03 eV, or once they are under 0.35 eV/Å and two steps have gained under 0.03 eV.", "check_against_measurements": {"summary": "This method failed its comparison with measurements on such contacts. Against 47 published barriers of cleanly laid contacts on III–V crystals, nearly all pure metals and two on an antimony-covered face, it was 0.30 eV off (root mean square), and 0.19 eV too low on average. The difference between two contacts on one crystal was 0.22 eV off, which is worse than the 0.17 eV of predicting none, though the difference between two semiconductors under one metal did beat that. These compounds, the ordered alloys and interface energies are unchecked. So these values are this method's, and aren't known to be a real contact's.", "properties": {}}, "notes": ["every interface is clean and at 0 K; the search lets the outer 3 to 4 Å of each crystal mix, which for a reactive metal can take up most or all of the contact, as that may be only 11 Å thick", "the search is short and can miss the lowest arrangement, and the barriers have no image lowering or band bending", "the k-mesh is shifted to leave out the zone's centre, so states at a band's very edge aren't sampled; a negative barrier means that the Fermi level lies in the band, and its size is rough", "VASP supplied the band edges' small steps from the k-mesh to the true extrema, and the spin–orbit shift"], "caution": "Some of these results are doubtful; see the notes after them.", "electron_barrier_eV": 0.17, "hole_barrier_eV": 1.17, "hse06_band_gap_eV": 1.34, "interface_energy_J_per_m2": 0.07, "interface_energy_with_no_reservoir_J_per_m2": 0.47, "values_are": "means over the cells", "cells_without_a_result": 0, "barrier_standard_error_eV": 0.14, "barrier_standard_error_is": "from the 0.14 eV by which such a contact's cells usually scatter", "chemical_potentials_against_the_elements_eV": {"In": -0.38, "P": -0.38, "Zr": -0.5, "Zn": -0.25}, "cells": [{"contact_face": "(110)", "contact_strains_percent": [-1.5, -1.5], "area_angstrom2": 73.9, "formula": "In34P38Zn43Zr26", "electron_barrier_eV": 0.17, "hole_barrier_eV": 1.17, "interface_energy_J_per_m2": 0.07, "rough_electron_barriers_at_the_semiconductors_upper_and_lower_faces_from_the_field_in_its_middle_eV": [0.31, 0.04], "depth_of_the_deepest_atom_whose_bonding_differs_from_the_bulks_angstrom": 4.0, "k_mesh": [4, 4, 1], "largest_force_eV_per_angstrom": 0.088, "relaxation_settled": true, "thickest_mixed_layer_angstrom": 1.8, "contact_atoms": 69, "contact_atoms_over_3.6_angstrom_from_the_semiconductors": 44, "structure_from_the_learned_potential": {"lattice_angstrom": [[4.174, 5.904, 0.0], [-8.349, 5.904, 0.0], [-0.726, -1.453, 39.846]], "species": ["Zr", "Zr", "Zr", "Zr", "Zn", "Zn", "Zn", "Zn", "Zn", "Zn", "Zn", "Zn", "Zn", "Zn", "Zn", "Zr", "Zr", "Zr", "Zr", "P", "P", "P", "In", "In", "Zr", "P", "P", "In", "In", "P", "P", "In", "In", "P", "In", "In", "In", "In", "P", "P", "P", "In", "In", "In", "P", "P", "P", "In", "In", "In", "P", "P", "P", "In", "In", "In", "P", "P", "P", "In", "In", "In", "P", "P", "P", "In", "In", "In", "P", "P", "P", "P", "In", "In", "P", "P", "In", "In", "P", "In", "P", "In", "P", "In", "In", "P", "P", "In", "Zr", "P", "P", "P", "P", "Zr", "Zr", "Zr", "Zr", "Zn", "Zn", "Zn", "Zn", "Zn", "Zn", "Zn", "Zn", "Zn", "Zr", "Zn", "Zn", "Zr", "Zn", "Zr", "Zr", "Zn", "Zn", "Zn", "Zn", "Zn", "Zn", "Zr", "Zr", "Zn", "Zn", "Zr", "Zr", "Zn", "Zn", "Zn", "Zn", "Zn", "Zn", "Zr", "Zr", "Zn", "Zn", "Zr", "Zr", "Zn", "Zn", "Zn", "Zn"], "cartesian_positions_angstrom": [[1.283, 7.896, -15.031], [-2.906, 10.874, -15.014], [-3.901, 5.052, -14.994], [0.252, 2.056, -14.976], [-3.375, 7.992, -15.004], [-1.3, 6.485, -14.966], [-5.49, 9.413, -14.965], [0.737, 4.971, -14.916], [-5.455, 7.184, -13.764], [-1.092, 8.784, -13.757], [2.838, 5.681, -13.687], [-1.491, 4.271, -13.678], [-1.396, 2.092, -12.542], [-5.632, 4.985, -12.55], [-7.597, 6.515, -12.502], [1.242, 3.439, -12.272], [0.175, 6.477, -12.263], [-3.795, 9.413, -12.193], [-3.182, 5.995, -11.744], [-1.708, 8.032, -11.583], [-5.318, 7.616, -11.366], [-1.044, 4.4, -11.275], [2.771, 5.688, -10.902], [-2.714, 2.478, -9.956], [-6.439, 6.104, -9.716], [-4.21, 4.726, -9.517], [-4.132, 10.221, -9.231], [0.954, 3.68, -9.259], [-1.946, 8.824, -9.175], [-6.265, 7.454, -7.459], [-2.114, 1.635, -7.442], [0.185, 5.717, -7.422], [-4.118, 5.956, -7.247], [-1.936, 7.269, -7.233], [-0.092, 0.104, -7.197], [-2.087, 8.855, -5.218], [-6.262, 8.855, -5.218], [-2.087, 2.952, -5.218], [-4.174, 4.428, -5.218], [-4.174, 10.331, -5.218], [0.0, 4.428, -5.218], [-4.174, 5.904, -3.131], [-4.174, 11.807, -3.131], [0.0, 5.904, -3.131], [-2.087, 7.38, -3.131], [-6.262, 7.38, -3.131], [2.087, 7.38, -3.131], [-2.087, 8.855, -1.044], [-6.262, 8.855, -1.044], [-2.087, 2.952, -1.044], [-4.174, 4.428, -1.044], [-4.174, 10.331, -1.044], [0.0, 4.428, -1.044], [-4.174, 5.904, 1.044], [-8.349, 5.904, 1.044], [0.0, 5.904, 1.044], [-2.087, 7.38, 1.044], [-6.262, 7.38, 1.044], [2.087, 7.38, 1.044], [-2.087, 8.855, 3.131], [-6.262, 8.855, 3.131], [-2.087, 2.952, 3.131], [-4.174, 4.428, 3.131], [-4.174, 10.331, 3.131], [0.0, 4.428, 3.131], [-4.174, 5.904, 5.218], [-8.349, 5.904, 5.218], [0.0, 5.904, 5.218], [-2.087, 7.38, 5.218], [-6.262, 7.38, 5.218], [2.087, 7.38, 5.218], [-4.206, 4.266, 7.179], [-2.009, 2.919, 7.291], [-2.208, 8.8, 7.329], [-4.174, 10.404, 7.321], [0.008, 4.477, 7.364], [-6.236, 8.884, 7.38], [-4.208, 5.85, 9.068], [-1.976, 1.431, 9.372], [-0.037, 6.065, 9.407], [-2.256, 7.435, 9.522], [-8.189, 5.822, 9.552], [-6.15, 7.496, 9.662], [-2.231, 3.29, 11.068], [-2.957, 9.61, 11.124], [-4.495, 4.366, 11.247], [-0.274, 4.817, 11.586], [1.165, 2.75, 11.918], [-4.432, 6.852, 11.98], [-2.019, 7.456, 13.226], [-6.435, 5.565, 13.31], [2.508, 4.657, 13.352], [-2.316, 2.364, 13.47], [0.388, 6.227, 13.855], [-4.632, 3.606, 14.005], [-3.62, 9.397, 14.208], [-0.421, 0.705, 14.281], [-6.15, 7.961, 14.452], [-2.128, 4.99, 14.506], [0.004, 3.491, 14.602], [-4.114, 6.482, 14.686], [-1.974, 7.245, 15.718], [2.119, 4.29, 15.729], [-6.231, 5.752, 15.783], [-2.069, 2.835, 15.834], [-2.053, 9.44, 16.988], [-0.464, 5.063, 16.969], [-4.135, 10.929, 16.998], [2.146, 6.498, 17.028], [0.566, 2.049, 17.022], [0.035, 7.973, 17.044], [-3.636, 4.993, 17.043], [-4.635, 8.002, 17.046], [2.135, 4.3, 18.32], [-2.042, 7.242, 18.322], [-2.042, 2.799, 18.354], [-6.226, 5.746, 18.345], [0.049, 3.553, 19.617], [-4.127, 6.499, 19.627], [-3.605, 9.459, 19.632], [0.572, 6.5, 19.629], [-2.038, 5.027, 19.618], [-6.219, 7.979, 19.625], [-0.477, 0.594, 19.652], [-4.655, 3.548, 19.643], [-2.04, 2.812, 20.945], [-6.217, 5.764, 20.938], [-2.037, 7.238, 20.931], [2.132, 4.285, 20.939], [0.05, 7.979, 22.244], [-4.132, 10.926, 22.253], [0.568, 2.08, 22.256], [-3.599, 5.027, 22.254], [-2.037, 9.455, 22.242], [2.131, 6.496, 22.246], [-0.475, 5.018, 22.234], [-4.654, 7.979, 22.222], [-2.041, 7.232, 23.529], [2.113, 4.262, 23.554], [-6.207, 5.778, 23.531], [-2.033, 2.815, 23.559]]}, "structure_relaxed_in_r2scan": {"lattice_angstrom": [[4.174, 5.904, 0.0], [-8.349, 5.904, 0.0], [-0.737, -1.47, 39.899]], "species": ["Zr", "Zr", "Zr", "Zr", "Zn", "Zn", "Zn", "Zn", "Zn", "Zn", "Zn", "Zn", "Zn", "Zn", "Zn", "Zr", "Zr", "Zr", "Zr", "P", "P", "P", "In", "In", "Zr", "P", "P", "In", "In", "P", "P", "In", "In", "P", "In", "In", "In", "In", "P", "P", "P", "In", "In", "In", "P", "P", "P", "In", "In", "In", "P", "P", "P", "In", "In", "In", "P", "P", "P", "In", "In", "In", "P", "P", "P", "In", "In", "In", "P", "P", "P", "P", "In", "In", "P", "P", "In", "In", "P", "In", "P", "In", "P", "In", "In", "P", "P", "In", "Zr", "P", "P", "P", "P", "Zr", "Zr", "Zr", "Zr", "Zn", "Zn", "Zn", "Zn", "Zn", "Zn", "Zn", "Zn", "Zn", "Zr", "Zn", "Zn", "Zr", "Zn", "Zr", "Zr", "Zn", "Zn", "Zn", "Zn", "Zn", "Zn", "Zr", "Zr", "Zn", "Zn", "Zr", "Zr", "Zn", "Zn", "Zn", "Zn", "Zn", "Zn", "Zr", "Zr", "Zn", "Zn", "Zr", "Zr", "Zn", "Zn", "Zn", "Zn"], "cartesian_positions_angstrom": [[1.316, 7.908, -15.029], [-2.928, 10.87, -15.032], [-3.897, 5.079, -15.021], [0.288, 2.064, -14.997], [-3.364, 7.993, -15.016], [-1.282, 6.498, -14.961], [-5.483, 9.424, -14.972], [0.731, 4.975, -14.889], [-5.431, 7.206, -13.778], [-1.076, 8.791, -13.768], [2.823, 5.674, -13.682], [-1.504, 4.293, -13.668], [-1.406, 2.103, -12.546], [-5.615, 4.993, -12.579], [-7.619, 6.483, -12.496], [1.207, 3.402, -12.238], [0.172, 6.487, -12.257], [-3.782, 9.419, -12.216], [-3.225, 6.026, -11.732], [-1.71, 8.046, -11.604], [-5.339, 7.621, -11.411], [-1.067, 4.415, -11.259], [2.793, 5.702, -10.9], [-2.707, 2.505, -9.972], [-6.488, 6.104, -9.781], [-4.243, 4.734, -9.504], [-4.213, 10.224, -9.165], [1.022, 3.619, -9.237], [-1.997, 8.854, -9.19], [-6.268, 7.425, -7.445], [-2.119, 1.643, -7.439], [0.188, 5.702, -7.456], [-4.109, 5.956, -7.25], [-1.929, 7.278, -7.246], [-0.101, 0.122, -7.182], [-2.087, 8.855, -5.218], [-6.262, 8.855, -5.218], [-2.087, 2.952, -5.218], [-4.174, 4.428, -5.218], [-4.174, 10.331, -5.218], [0.0, 4.428, -5.218], [-4.174, 5.904, -3.131], [-4.174, 11.807, -3.131], [0.0, 5.904, -3.131], [-2.087, 7.38, -3.131], [-6.262, 7.38, -3.131], [2.087, 7.38, -3.131], [-2.087, 8.855, -1.044], [-6.262, 8.855, -1.044], [-2.087, 2.952, -1.044], [-4.174, 4.428, -1.044], [-4.174, 10.331, -1.044], [0.0, 4.428, -1.044], [-4.174, 5.904, 1.044], [-8.349, 5.904, 1.044], [0.0, 5.904, 1.044], [-2.087, 7.38, 1.044], [-6.262, 7.38, 1.044], [2.087, 7.38, 1.044], [-2.087, 8.855, 3.131], [-6.262, 8.855, 3.131], [-2.087, 2.952, 3.131], [-4.174, 4.428, 3.131], [-4.174, 10.331, 3.131], [0.0, 4.428, 3.131], [-4.174, 5.904, 5.218], [-8.349, 5.904, 5.218], [0.0, 5.904, 5.218], [-2.087, 7.38, 5.218], [-6.262, 7.38, 5.218], [2.087, 7.38, 5.218], [-4.224, 4.276, 7.179], [-2.023, 2.924, 7.296], [-2.23, 8.801, 7.339], [-4.18, 10.423, 7.308], [0.006, 4.468, 7.336], [-6.225, 8.893, 7.384], [-4.215, 5.86, 9.077], [-1.99, 1.418, 9.349], [-0.051, 6.06, 9.367], [-2.255, 7.429, 9.511], [-8.189, 5.823, 9.572], [-6.162, 7.532, 9.637], [-2.266, 3.265, 11.048], [-3.046, 9.572, 11.152], [-4.528, 4.34, 11.225], [-0.279, 4.762, 11.523], [1.158, 2.715, 11.933], [-4.384, 6.826, 12.0], [-2.01, 7.384, 13.239], [-6.397, 5.558, 13.33], [2.547, 4.645, 13.332], [-2.303, 2.377, 13.494], [0.43, 6.186, 13.736], [-4.634, 3.589, 13.992], [-3.614, 9.381, 14.218], [-0.382, 0.72, 14.262], [-6.138, 7.954, 14.462], [-2.116, 5.009, 14.498], [0.024, 3.508, 14.632], [-4.119, 6.472, 14.707], [-1.964, 7.251, 15.74], [2.142, 4.318, 15.72], [-6.246, 5.745, 15.795], [-2.051, 2.836, 15.851], [-2.042, 9.439, 16.974], [-0.463, 5.081, 16.981], [-4.133, 10.935, 16.987], [2.152, 6.502, 17.027], [0.582, 2.049, 17.062], [0.046, 7.978, 17.027], [-3.641, 4.984, 17.06], [-4.62, 8.01, 17.051], [2.152, 4.302, 18.325], [-2.03, 7.25, 18.328], [-2.038, 2.795, 18.361], [-6.235, 5.742, 18.356], [0.055, 3.558, 19.628], [-4.126, 6.504, 19.643], [-3.596, 9.456, 19.676], [0.589, 6.504, 19.649], [-2.037, 5.027, 19.625], [-6.212, 7.985, 19.642], [-0.474, 0.591, 19.682], [-4.663, 3.553, 19.676], [-2.04, 2.815, 20.957], [-6.214, 5.769, 20.964], [-2.028, 7.242, 20.95], [2.13, 4.288, 20.965], [0.053, 7.976, 22.288], [-4.131, 10.931, 22.282], [0.56, 2.085, 22.28], [-3.578, 5.041, 22.278], [-2.031, 9.458, 22.281], [2.126, 6.494, 22.288], [-0.488, 4.999, 22.24], [-4.659, 7.984, 22.249], [-2.032, 7.226, 23.575], [2.1, 4.262, 23.604], [-6.214, 5.784, 23.57], [-2.033, 2.81, 23.601]]}}], "notes_on_the_results": {"notes": ["in cell 1 the two interfaces together are rich in the semiconductor's anions, as the search could choose among a face's endings and add atoms; a real contact with fewer to draw on could have another barrier", "at electron barriers under 0.09 eV the Fermi level is inside r²SCAN's own conduction band, whose electrons may hold the barrier up", "in its cell the two crystals have mixed, so the interface isn't abrupt: the barrier there is that of the mixed layer found, and not of the contact's own crystal and face, and the interface energy includes the heat of that reaction, as far as this thin cell and short search let it go", "the search could add or remove atoms at the chemical potentials given, as if from a reservoir, and the interface energy includes what that gained; had the two crystals been their only source, with pure elements left over, the same cells would give 0.47 J/m², or less if those elements reacted in turn"]}, "run_times": ["structure search with the learned potential PET-MAD (141 atoms): 1,002 s on 16 vCPUs (AMD EPYC).", "r²SCAN relaxation in our DFT code (141 atoms): 113 s on 16 vCPUs (AMD EPYC).", "r²SCAN single point in our DFT code (141 atoms): 957 s on 16 vCPUs (AMD EPYC)."]}